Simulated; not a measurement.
{"formula": "SrTcMnP2", "space_group": "I-4m2", "property": "band gap", "method": {"name": "HSE06, without phonons or spin–orbit coupling", "program": "dft", "known_error": "In our tests HSE06 closed several narrow gaps, of up to 0.3 eV, and an optical one of 0.75 eV. A zero can also be false where the real crystal has a lower symmetry."}, "notes": ["The run keeps the crystal's symmetry, so it could miss a gap that needs orbitals or charges to order.", "The remaining notes are on the crystal's structure and ground state.", "r²SCAN can give a metal moments that are too large, or that the real one lacks, and can choose the wrong order."], "values": {"band_gap_eV": 0.0}, "structure": {"cell": {"a": 3.909, "c": 12.167}, "sites": [["Sr", "2a", 0, 0, 0], ["Tc", "2c", 0, 0.5, 0.25], ["Mn", "2d", 0, 0.5, 0.75], ["P", "4e", 0, 0, 0.3582]], "relaxed_in": "r²SCAN", "starting_structure": "a calculated one from the Alexandria database"}, "ground_state": {"method": "r²SCAN", "program": "dft", "energy_above_hull_meV_per_atom": 12, "band_gap_eV": 0.0, "magnetic_order": "ferromagnetic"}, "notes_on_the_results": {"notes": ["Neither spin has a gap at the Fermi level in HSE06."]}, "run_times": {"this_property": ["HSE06 single point with band energies (5 atoms, 147 k-points, bands at 7 k-points, spin-polarised): 66 s on 16 vCPUs (Intel Xeon).", "HSE06 single point (5 atoms, 147 k-points, spin-polarised): 16 s on 16 vCPUs (Intel Xeon).", "Together these used 22 vCPU-minutes."]}}